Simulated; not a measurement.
{"formula": "CsK2BAs2", "space_group": "C2/c", "property": "refractive index and optical absorption", "method": {"name": "r²SCAN+rVV10 by independent particles, moved to HSE06's gap, without excitons, local fields, phonons or spin–orbit coupling", "program": "dft", "known_error": "In our tests on 54 crystals with direct gaps over 1.2 eV, it missed the refractive index measured below the gap by 3% on average, while Abbe numbers were about a quarter too high, and absorption near the edge was often only half the measured."}, "notes": ["Local fields, which are strong in a molecule or a molecular ion, would lower the index most along its bonds, and can halve the birefringence.", "The onsets share the error of HSE06's gap. In our tests on 150 semiconductors to which it gave 1 to 4 eV, HSE06 missed the measured gap by 0.3 eV on average, and was up to about 1 eV too narrow in ionic ones.", "Coordinates of k are in the reciprocal axes of the conventional cell.", "The remaining notes are on the crystal's structure and ground state.", "The gap in r²SCAN+rVV10 is typically 20 to 30% too narrow, by our tests."], "structure": {"cell": {"a": 10.238, "b": 8.921, "c": 9.317, "beta": 110.17}, "sites": [["Cs", "4e", 0, 0.156, 0.25], ["K", "8f", 0.2022, 0.4522, 0.9834], ["B", "4e", 0, 0.7708, 0.25], ["As", "8f", 0.1376, 0.2312, 0.6605]], "relaxed_in": "r²SCAN+rVV10", "starting_structure": "a calculated one, made by putting other elements into a structure from the Materials Project or the Crystallography Open Database and relaxing it with the learned potential PET-OMat"}, "values": {"refractive_index_at_long_wavelengths": 2.24, "electronic_permittivity": 5.0, "refractive_index_at_589_nm": 2.56, "refractive_index_at_589_nm_by_polarisation": {"at 42° from c": 2.12, "along b": 2.13, "at 22° from a": 3.25}, "birefringence_at_long_wavelengths": 0.677, "birefringence_at_589_nm": 1.132, "abbe_number": null, "onset_of_direct_absorption_at_1_per_μm_eV": 2.58, "onset_above_band_gap_eV": 0.5, "onset_of_direct_absorption_at_10_per_μm_eV": 2.7, "direct_absorption_at_589_nm_per_μm": 0, "efficiency_of_an_ideal_solar_cell_0.5_μm_thick_by_direct_absorption_percent": 8.4}, "ground_state": {"method": "r²SCAN+rVV10", "program": "dft", "energy_above_hull_meV_per_atom": 10, "magnetic_order": "none"}, "notes_on_the_results": {"notes": ["Every transition is moved up by 0.36 eV, which makes the least direct gap 2.58 eV, as in HSE06. The band gap in HSE06 is 2.08 eV, and without phonons nothing is absorbed between the two.", "The transition across r²SCAN+rVV10's least direct gap, at the zone-boundary point k = (1, 0, 0), is allowed: its Kane energy 2|p|²/m is 2.02 eV, as a mean over polarisations.", "Some polarisation reaches 1 per μm at 2.58 eV, and at 2.79 eV all of them do, a spread of 0.21 eV. The first polarisation lies at 20° from a and the last along b, 90° apart.", "Up to 10 eV, the mean ε₂, smoothed by 0.1 eV, has peaks of 8.2 at 3.3 eV, 4.3 at 6.1 eV and 3.8 at 7.4 eV.", "The mean index rises by 0.5640 from 656 to 486 nm, for an Abbe number of 2.8, which doesn't count, since the crystal absorbs at or near those wavelengths.", "Sunlight (AM1.5G) offers 12.9 mA/cm² above the band gap of 2.08 eV, of which a film 500 nm thick on a mirror, with no reflection at its front, absorbs 5.2 by direct transitions. With only the radiative loss of a perfect absorber with that gap, a film's efficiency would be 8.4%. With so indirect a gap a real film also absorbs with a phonon's help, as silicon does, and could be far more efficient."]}, "run_times": {"this_property": ["HSE06 single point with band energies (12 atoms, 30 k-points, bands at 7 k-points): 34 s on 16 vCPUs (Intel Xeon).", "r²SCAN+rVV10 single point with independent-particle optics (12 atoms, 45 k-points, 129 bands, k·p interpolation between the k-points): 95 s on 4 vCPUs (Intel Xeon).", "r²SCAN+rVV10 single point with independent-particle optics (12 atoms, 45 k-points, 1 k-point for the optics, 24 empty bands): 46 s on 4 vCPUs (Intel Xeon).", "Together these used 18 vCPU-minutes."]}}